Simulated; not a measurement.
{"formula": "Ba3SnO", "space_group": "Pm-3m", "property": "Seebeck coefficient against doping and temperature", "of": {"carriers": "electrons"}, "method": {"name": "Boltzmann equation at a constant relaxation time, on r²SCAN's bands with spin–orbit coupling and without rVV10", "program": "The DFT code and BoltzTraP2 26.3.1", "known_error": "In our tests on six undoped semimetals at 300 K, it had the wrong sign in four, and missed the measured coefficients by 9 to 177 μV/K. In our tests on 18 doped crystals with gaps under 1 eV in r²SCAN, it missed 76 measured coefficients by 24 μV/K in the median, and nine in ten by under 100."}, "notes": ["BoltzTraP2 interpolated the bands from 104 k-points that symmetry leaves distinct, and misses further points near the edges by about 1 meV.", "Each mass is that of one parabolic band with as many electrons and the same conductivity or Seebeck coefficient. Those are of the electrons alone, and count the undoped crystal's own among them.", "While one sign of carrier conducts, the coefficient depends on how the relaxation time changes with energy, and not on its length. The second set of values has scattering in proportion to the density of states, which in doped crystals missed measurements by more, nearly always falling short, and sometimes had the wrong sign. Among undoped semimetals it had the measured sign in CoSi, NbP, NbAs and TaAs, but on r²SCAN's bands not in Fe₂VAl.", "Doping only moves the Fermi level in the static crystal's bands, which is crude at 10²¹ per cm³. Phonon drag and polarons are left out, and whether the crystal can be so doped or so heated isn't calculated."], "caution": "Some of these results are doubtful; see the notes after them.", "values": {"net_doping_per_cm3": [1e+18, 1e+19, 1e+20, 1e+21], "seebeck_coefficient_microvolt_per_K": {"300 K": [-11, -72, -70, -40], "600 K": [30, 9, -100, -79], "900 K": [37, 27, -65, -112]}, "seebeck_coefficient_with_scattering_by_density_of_states_microvolt_per_K": {"300 K": [43, 22, -18, -17], "600 K": [61, 58, 14, -30], "900 K": [53, 52, 39, -35]}, "conductivity_over_relaxation_time_1e18_per_ohm_m_s": {"300 K": [2.0, 2.2, 7.1, 36], "600 K": [4.8, 4.7, 6.7, 36], "900 K": [8.2, 8.2, 8.6, 36]}, "undoped_seebeck_coefficient_microvolt_per_K": {"300 K": -3, "600 K": 32, "900 K": 38}, "undoped_seebeck_coefficient_with_scattering_by_density_of_states_microvolt_per_K": {"300 K": 45, "600 K": 61, "900 K": 53}, "undoped_conductivity_over_relaxation_time_1e18_per_ohm_m_s": {"300 K": 2.0, "600 K": 4.8, "900 K": 8.3}, "undoped_carriers_of_each_sign_per_cm3": {"300 K": 8e+18, "600 K": 2.7e+19, "900 K": 6.1e+19}, "fermi_level_above_the_conduction_band_bottom_eV": {"300 K": [0.01, 0.02, 0.1, 0.35], "600 K": [-0.01, 0.0, 0.08, 0.33], "900 K": [-0.02, -0.01, 0.05, 0.32]}, "conductivity_mass_in_electron_masses": {"300 K": [0.24, 0.25, 0.4, 0.78], "600 K": [0.41, 0.42, 0.5, 0.79], "900 K": [0.55, 0.56, 0.6, 0.79]}, "seebeck_mass_in_electron_masses": {"300 K": [0.53, 0.55, 0.54, 1.4], "600 K": [0.64, 0.64, 0.69, 1.4], "900 K": [0.82, 0.82, 0.88, 1.4]}, "highest_power_factor_over_relaxation_time_1e10_W_per_m_K2_s": {"300 K": 6.0, "600 K": 23, "900 K": 45}, "doping_at_that_power_factor_per_cm3": {"300 K": 7e+20, "600 K": 1e+21, "900 K": 1e+21}, "seebeck_coefficient_at_that_power_factor_microvolt_per_K": {"300 K": -47, "600 K": -79, "900 K": -112}, "with_a_coefficient_of_at_least_100_microvolt_per_K": {"highest_power_factor_over_relaxation_time_1e10_W_per_m_K2_s": {"300 K": 4.6, "600 K": 15}, "doping_at_that_power_factor_per_cm3": {"300 K": 5e+19, "600 K": 4e+20}, "seebeck_coefficient_at_that_power_factor_microvolt_per_K": {"300 K": -100, "600 K": -100}}, "overlap_of_these_bands_eV": 0.01}, "structure": {"cell": {"a": 5.436}, "sites": [["Ba", "3c", 0, 0.5, 0.5], ["Sn", "1a", 0, 0, 0], ["O", "1b", 0.5, 0.5, 0.5]], "relaxed_in": "r²SCAN+rVV10", "starting_structure": "a measured one from the Crystallography Open Database"}, "ground_state": {"method": "r²SCAN+rVV10", "program": "dft", "energy_above_hull_meV_per_atom": 0, "magnetic_order": "none"}, "notes_on_the_results": {"notes": ["The undoped crystal's own electrons and holes change the coefficient by 10 μV/K or more up to 10¹⁹ per cm³ at 300 K, up to 10²⁰ at 600 K and up to 10²⁰ at 900 K, and the second set's often at heavier doping and lower temperature too. Those values, of which some even have their sign reversed, hang on the overlap, and on giving electrons and holes the same relaxation time. r²SCAN can close a real gap. HSE06 gives these bands a gap of 0.04 eV.", "The bands have an overlap of 0.01 eV, against an overlap of 0.23 eV without spin–orbit coupling. A narrow gap or an overlap can change much with the method, and these results with it.", "Within 0.3 eV of their bottom, the conduction bands have minima at a point near k = (0.1, 0, 0) (6 valleys) and at Γ (one valley, 0.21 eV higher). Here k is in the reciprocal axes of the conventional cell. Valleys with a barrier of under 15 meV between them count as one.", "If the real crystal has a gap, even HSE06 may leave it too narrow or closed, since the structure was relaxed without one, which can move the bonds that set it.", "The undoped values hang on the overlap, and the coefficient above all on the assumption that electrons and holes have the same relaxation time. At 300 K the two sets disagree even in its sign, so the bands alone don't settle it.", "The highest power factor is sought among the dopings of 10¹⁷ to 10²¹ per cm³ that give the coefficient the carriers' own sign, and leave the Fermi level within 0.5 eV of the overlap. At 600 and 900 K it is still rising at one of those limits. At 300 and 600 K its coefficient is under 100 μV/K in size, so the carriers' own conduction of heat would leave a poor thermoelectric.", "The remaining notes are on the crystal's structure and ground state.", "The ground state's bands, in r²SCAN+rVV10, touch or overlap only slightly, and that functional can close a real gap."]}, "run_times": {"this_property": ["r²SCAN single point, 2 runs (5 atoms): 3 s (54 k-points) and 3 s (9×9×9 k-mesh) on 4 vCPUs.", "r²SCAN single point with band energies, 4 runs (5 atoms, 7×7×7 k-mesh): from 4 s (bands at 9 k-points) to 14 s (bands at 191 k-points) on 4 vCPUs (AMD EPYC), summing to 28 s.", "r²SCAN+SOC single point with band energies, 4 runs (5 atoms, 500 k-points): from 12 s (bands at 31 k-points) to 19 s (bands at 63 k-points) on 16 vCPUs, summing to 67 s.", "BoltzTraP2, band interpolation and Boltzmann transport (5 atoms, 8 bands, 104 irreducible k-points): 7 s on 4 vCPUs (Intel Xeon).", "BoltzTraP2, band interpolation and search for valleys (5 atoms, 8 bands, 104 irreducible k-points): 7 s on 4 vCPUs (Intel Xeon).", "Together these used 21 vCPU-minutes."]}}